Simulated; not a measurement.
{"formula": "Bi3SCl7", "space_group": "P3m1", "property": "Bader charges", "method": {"name": "r²SCAN+rVV10, with Bader's analysis of the density", "program": "our DFT code", "known_error": "In our tests on over 100 crystals, our DFT code's and VASP's mean charges of an element differed by 0.01 e in the median, and by about 0.3 e at most, in perchlorates, where our DFT code's match a calculation with all the electrons."}, "notes": ["A Bader charge is not an oxidation state: in a salt it's usually smaller, and in an alloy it also counts how the atoms share the space.", "Our own script averages the atoms' charges, and gives any maximum of the density on a bond between two like atoms of a non-metal or metalloid to those atoms.", "The values leave out spin–orbit coupling.", "The remaining notes are on the crystal's structure and ground state.", "Without spin–orbit coupling, the gap in r²SCAN+rVV10 of a compound of Pb, Bi or Po can be far wider than the real one, as it is in PbTe and Bi₂Te₃.", "With spin–orbit coupling a gap in r²SCAN+rVV10 is usually too narrow, so it needn't be nearer the real one than the gap without."], "structure": {"cell": {"a": 7.978, "c": 5.975}, "sites": [["Bi", "3d", 0.1621, 0.8379, 0], ["S", "1a", 0, 0, 0.2503], ["Cl", "1b", "1/3", "2/3", 0.7167], ["Cl", "3d", 0.4981, 0.5019, 0.2451], ["Cl", "3d", 0.8371, 0.1629, 0.7396]], "relaxed_in": "r²SCAN+rVV10", "starting_structure": "a calculated one from the Alexandria database"}, "values": {"mean_charges_e": {"Bi": 1.65, "S": -0.81, "Cl": -0.59}, "mean_basin_volumes_Å3": {"Bi": 20.9, "S": 31.4, "Cl": 33.0}}, "ground_state": {"method": "r²SCAN+rVV10", "program": "our DFT code", "energy_above_hull_meV_per_atom": 43, "magnetic_order": "none"}, "run_times": {"this_property": ["Our DFT code, r²SCAN+rVV10 single point with Bader charges (11 atoms, 144 k-points): 61 s on 4 vCPUs (Intel Xeon)."]}}